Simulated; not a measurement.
{"material": "amorphous SiO₂/largely crystalline HfO₂ with an oxide layer of 75% Dy and 25% Rb", "family": "dipole layers between amorphous silica and largely crystalline hafnia", "design": {"dopant": "Rb", "codopant": "Dy", "share": 75}, "added_cations_1e14_per_cm2": {"Dy": 5.44, "Rb": 1.81}, "method": "Learned potentials made this structure. NEP89 quenched the two films, and PET-MAD relaxed them, and then, with every mass set to 25 u, melted the middle of the stack at 5000 K, held it at 3200 K for 4.5 ps, cooled it to 1400 K in 9 ps and then to 100 K, and relaxed it. r²SCAN in our DFT code at 500 eV (PAW, Γ point, dipole correction) then relaxed it for up to 12 steps, towards 0.12 eV/Å. Atoms tagged 0 stayed where the potentials put them, and those tagged 2 moved as one body. The undoped stacks' and crystalline oxides' values were calculated beforehand in our DFT code, with the same PAW files. A threshold shift is the vacuum step of a blank, which is the same stack with a layer of HfO₂, less this stack's. The learned potential is poor for open 4f shells, so it melted Y in place of Dy, and only the DFT relaxation tells the two apart. There Dy is trivalent, with its 4f electrons held in the core, so their levels are left out of the gap.", "check_against_measurements": "This method missed its check: for six elements, differences between mean shifts were 0.32 V off, where 0.25 was allowed and predicting no change gives 0.44. That supports a large change's direction, and not its size. The other quantities are unchecked. Measured with Dy alone, in other stacks: about −0.25 V from a 1 nm cap, of which an unknown share reached the interface (Van Elshocht et al., Journal of Vacuum Science and Technology B 27, 209, 2009). No measured shift was compared for Rb.", "limits": "There is no silicon channel, gate metal or fixed charge, and the layer was put at the interface by hand. The potentials have no explicit long-range electrostatics. PET-MAD's energies favour large dipoles more than r²SCAN's do, so it probably exaggerates differences between layers. The slab's free faces can set its gap. The melt's height is fixed by an assumed volume for each oxide, which the added thickness mostly repeats.", "note": "This is one small glass. Its step scatters from glass to glass by 0.6 to 1.2 V, depending on the layer, so only the mean of many is a prediction. A state's shares are as our DFT code divides it among the atoms, and another division would give other shares.", "caution": "Some of these results are doubtful; see the notes after them.", "zero_of_the_shifts": "The blank only adds HfO₂ to HfO₂, which should shift nothing, yet its vacuum step lies 0.26 ± 0.05 V from that of the stack with no layer, for an unknown cause. So the zero of these shifts is unsure by about that much, and those from the blank were mostly more negative than the measured ones.", "threshold_shift_of_all_cells_V": {"mean": -0.789, "standard_error": 0.092, "cells": 127, "mean_from_the_stack_with_no_layer": -0.521}, "r2SCAN": {"vacuum_step_hafnia_less_silica_eV": -0.151, "slab_gap_eV": 4.302, "highest_filled_state_shares": {"Si": 0.0, "O": 0.96, "Hf": 0.04, "Rb": 0.0, "Dy": 0.0}, "lowest_empty_state_shares": {"Si": 0.16, "O": 0.64, "Hf": 0.09, "Rb": 0.05, "Dy": 0.07}, "threshold_shift_V": -1.116, "largest_force_left_eV_per_angstrom": 0.112, "dopants": {"Dy": {"effective_coordination_number": 4.98, "oxygen_bond_angstrom": 2.229, "share_of_its_oxygens_on_Si": 0.5, "share_of_its_oxygens_on_Hf": 0.58}, "Rb": {"effective_coordination_number": 6.83, "oxygen_bond_angstrom": 3.105, "share_of_its_oxygens_on_Si": 0.71, "share_of_its_oxygens_on_Hf": 0.29}}, "Si_O_Si_bridges": 42, "oxygens_on_one_Si": 12, "O_O_bonds": 0}, "structure_from_the_learned_potentials": {"cell_angstrom": [10.5, 10.5, 29.0], "elements": "Si O Si O O O O O O Si O O Si O O O Si O O O Si O O O Si O O O O O Si O Si Si Si Si Si Si O O O O O Si Si O O O Si O O Si O Si Si O O Si O Si O O O O Si O O O O O Si O O O O Hf O O O O Hf O O Hf O Hf Hf O O O O O Hf O Hf O Hf O Hf Hf Hf O Hf O Hf O Hf O Hf O O Hf O O Hf O Hf O O O O O O Hf Hf Hf Hf O O O O Hf O O O O O O O O O Hf O O O Rb Dy O Dy O Rb O O Dy O O O Dy O Dy O Dy", "tags": "110101100111101110000000111110101111000111001001001010011001101110010001122221121222121211112112111212122211222112112211121112211222222211112212111111111111111111", "positions_angstrom": [[7.572, 4.386, 13.373], [7.859, 0.477, 12.389], [9.562, 9.841, 6.429], [10.116, 7.221, 12.405], [8.583, 8.67, 5.82], [0.793, 0.687, 9.844], [2.769, 1.376, 11.629], [3.155, 3.699, 7.984], [9.185, 4.072, 5.724], [3.948, 6.49, 10.774], [4.373, 7.465, 14.499], [3.741, 10.168, 10.092], [7.974, 8.528, 9.549], [2.905, 9.26, 7.716], [3.884, 9.72, 12.831], [5.668, 3.501, 9.772], [3.042, 8.953, 9.313], [1.441, 1.63, 7.419], [7.373, 2.01, 5.903], [2.531, 6.176, 7.434], [7.741, 3.559, 6.355], [5.068, 5.57, 7.713], [2.299, 7.861, 5.493], [6.284, 1.317, 8.175], [3.978, 0.297, 11.568], [1.483, 3.048, 9.745], [9.5, 9.144, 9.493], [4.018, 7.721, 9.682], [5.469, 0.915, 11.486], [8.574, 0.166, 7.445], [7.589, 9.886, 13.646], [7.752, 3.458, 8.01], [3.783, 8.937, 14.349], [6.795, 2.598, 9.05], [5.545, 4.218, 11.279], [6.987, 0.589, 11.02], [7.122, 0.737, 6.918], [2.515, 6.272, 5.816], [0.587, 4.054, 7.439], [0.144, 9.874, 11.909], [4.367, 3.916, 12.295], [3.257, 5.361, 9.832], [2.121, 0.061, 5.515], [1.067, 1.28, 5.85], [8.517, 7.244, 12.249], [4.037, 5.784, 5.339], [10.129, 0.573, 5.516], [1.569, 8.694, 10.066], [3.575, 5.255, 8.268], [0.416, 9.106, 6.94], [8.121, 5.862, 12.932], [7.108, 8.424, 6.519], [6.427, 4.63, 14.443], [5.492, 5.781, 6.153], [1.964, 9.177, 6.39], [7.031, 9.706, 10.168], [6.282, 10.297, 14.451], [1.657, 3.068, 8.156], [7.347, 8.009, 8.079], [1.405, 1.847, 10.847], [8.096, 7.306, 10.63], [6.373, 9.893, 6.36], [5.442, 5.885, 11.073], [0.415, 2.422, 11.934], [0.265, 9.742, 10.314], [0.985, 2.749, 5.141], [1.237, 5.369, 5.268], [7.664, 1.828, 10.202], [6.233, 7.219, 5.887], [6.572, 4.59, 5.827], [0.334, 4.105, 5.838], [7.657, 8.418, 12.983], [8.96, 10.191, 14.443], [2.298, 8.114, 22.038], [0.535, 3.181, 23.853], [4.047, 7.0, 22.325], [5.792, 5.594, 21.839], [0.024, 9.435, 17.09], [4.167, 9.612, 15.816], [7.551, 0.374, 23.79], [5.904, 0.212, 19.733], [4.043, 3.185, 23.852], [0.541, 0.372, 23.796], [4.041, 1.75, 22.327], [0.421, 9.509, 19.862], [0.547, 6.998, 22.332], [0.49, 2.904, 18.602], [7.539, 3.183, 23.849], [4.108, 1.633, 16.386], [7.588, 1.574, 20.161], [0.576, 6.815, 20.183], [4.019, 4.228, 19.434], [9.289, 4.333, 23.426], [7.002, 3.856, 11.914], [7.525, 2.821, 18.246], [2.285, 0.337, 21.842], [9.28, 0.205, 19.842], [0.511, 4.304, 20.022], [5.873, 0.352, 16.434], [2.289, 4.332, 23.427], [2.18, 0.256, 19.685], [5.791, 2.865, 22.032], [0.66, 8.033, 18.472], [4.039, 5.624, 23.793], [0.537, 1.747, 22.324], [4.053, 8.433, 23.853], [9.244, 5.458, 19.679], [7.559, 6.738, 20.168], [5.792, 4.334, 23.421], [7.546, 8.433, 23.851], [5.797, 8.117, 22.03], [5.74, 5.362, 19.582], [0.54, 1.565, 20.238], [9.29, 5.593, 21.846], [2.334, 5.419, 19.636], [1.88, 1.42, 18.101], [9.3, 9.586, 23.422], [9.3, 8.115, 22.038], [4.019, 0.972, 20.16], [2.135, 6.72, 18.017], [7.691, 9.533, 19.749], [0.552, 8.43, 23.859], [3.999, 6.695, 20.155], [3.992, 3.418, 17.351], [9.173, 0.307, 16.384], [7.542, 1.749, 22.32], [5.8, 9.582, 23.422], [5.973, 1.447, 18.233], [2.012, 4.014, 17.956], [5.794, 0.34, 21.839], [7.538, 5.626, 23.798], [7.547, 7.0, 22.326], [4.044, 0.374, 23.795], [2.288, 2.861, 22.041], [9.295, 0.34, 21.835], [2.283, 5.589, 21.843], [9.433, 6.899, 18.148], [7.581, 9.599, 16.783], [2.494, 9.327, 18.255], [5.756, 6.647, 18.03], [0.541, 5.622, 23.803], [2.298, 9.583, 23.427], [5.398, 9.441, 18.231], [9.289, 2.868, 22.033], [9.34, 3.99, 18.016], [10.255, 5.192, 15.63], [7.436, 7.981, 18.257], [0.297, 1.295, 15.466], [4.468, 5.291, 14.039], [3.074, 6.808, 12.072], [9.628, 4.552, 10.518], [3.719, 4.628, 15.906], [7.532, 4.263, 19.779], [2.097, 0.206, 16.291], [2.132, 9.009, 14.52], [9.398, 1.385, 18.204], [5.948, 3.994, 17.807], [9.785, 1.573, 13.458], [7.578, 1.702, 16.344], [4.027, 7.834, 17.516], [8.812, 3.457, 13.801], [1.437, 8.224, 12.563]]}, "structure_after_r2SCAN": {"cell_angstrom": [10.5, 10.5, 29.0], "elements": "Si O Si O O O O O O Si O O Si O O O Si O O O Si O O O Si O O O O O Si O Si Si Si Si Si Si O O O O O Si Si O O O Si O O Si O Si Si O O Si O Si O O O O Si O O O O O Si O O O O Hf O O O O Hf O O Hf O Hf Hf O O O O O Hf O Hf O Hf O Hf Hf Hf O Hf O Hf O Hf O Hf O O Hf O O Hf O Hf O O O O O O Hf Hf Hf Hf O O O O Hf O O O O O O O O O Hf O O O Rb Dy O Dy O Rb O O Dy O O O Dy O Dy O Dy", "tags": "110101100111101110000000111110101111000111001001001010011001101110010001122221121222121211112112111212122211222112112211121112211222222211112212111111111111111111", "positions_angstrom": [[7.485, 4.352, 13.34], [7.793, 0.428, 12.329], [9.562, 9.841, 6.429], [10.035, 7.198, 12.344], [8.583, 8.67, 5.82], [0.732, 0.702, 9.823], [2.706, 1.377, 11.626], [3.155, 3.699, 7.984], [9.185, 4.072, 5.724], [3.913, 6.49, 10.779], [4.328, 7.449, 14.486], [3.678, 10.212, 10.046], [7.933, 8.528, 9.547], [2.905, 9.26, 7.716], [3.784, 9.685, 12.759], [5.63, 3.511, 9.725], [3.007, 8.963, 9.313], [1.441, 1.63, 7.419], [7.373, 2.01, 5.903], [2.531, 6.176, 7.434], [7.741, 3.559, 6.355], [5.068, 5.57, 7.713], [2.299, 7.861, 5.493], [6.284, 1.317, 8.175], [3.912, 0.298, 11.54], [1.473, 3.046, 9.74], [9.457, 9.143, 9.492], [3.983, 7.745, 9.718], [5.403, 0.919, 11.449], [8.574, 0.166, 7.445], [7.49, 9.828, 13.569], [7.752, 3.458, 8.01], [3.698, 8.899, 14.283], [6.775, 2.608, 9.039], [5.486, 4.208, 11.24], [6.916, 0.586, 10.978], [7.122, 0.737, 6.918], [2.515, 6.272, 5.816], [0.587, 4.054, 7.439], [0.112, 9.884, 11.89], [4.28, 3.897, 12.212], [3.227, 5.378, 9.818], [2.121, 0.061, 5.515], [1.067, 1.28, 5.85], [8.435, 7.201, 12.206], [4.037, 5.784, 5.339], [10.129, 0.573, 5.516], [1.523, 8.702, 10.034], [3.575, 5.255, 8.268], [0.416, 9.106, 6.94], [8.069, 5.81, 12.879], [7.108, 8.424, 6.519], [6.314, 4.631, 14.371], [5.492, 5.781, 6.153], [1.964, 9.177, 6.39], [6.967, 9.706, 10.121], [6.154, 10.24, 14.316], [1.657, 3.068, 8.156], [7.347, 8.009, 8.079], [1.348, 1.851, 10.843], [8.032, 7.282, 10.588], [6.373, 9.893, 6.36], [5.404, 5.881, 11.065], [0.348, 2.432, 11.913], [0.224, 9.754, 10.297], [0.985, 2.749, 5.141], [1.237, 5.369, 5.268], [7.625, 1.83, 10.195], [6.233, 7.219, 5.887], [6.572, 4.59, 5.827], [0.334, 4.105, 5.838], [7.543, 8.354, 12.92], [8.86, 10.113, 14.358], [2.117, 8.061, 21.89], [0.354, 3.128, 23.705], [3.866, 6.948, 22.176], [5.611, 5.541, 21.691], [-0.127, 9.423, 16.968], [4.036, 9.623, 15.718], [7.37, 0.321, 23.642], [5.737, 0.162, 19.591], [3.862, 3.132, 23.703], [0.36, 0.319, 23.647], [3.859, 1.697, 22.178], [0.245, 9.48, 19.721], [0.366, 6.945, 22.183], [0.305, 2.884, 18.471], [7.358, 3.13, 23.701], [3.931, 1.612, 16.272], [7.415, 1.531, 20.019], [0.405, 6.778, 20.032], [3.822, 4.196, 19.303], [9.108, 4.28, 23.278], [6.928, 3.818, 11.879], [7.35, 2.793, 18.108], [2.104, 0.284, 21.693], [9.103, 0.166, 19.707], [0.326, 4.27, 19.887], [5.739, 0.337, 16.304], [2.108, 4.28, 23.278], [2.003, 0.231, 19.546], [5.61, 2.812, 21.883], [0.492, 8.012, 18.34], [3.858, 5.571, 23.644], [0.356, 1.694, 22.176], [3.872, 8.38, 23.705], [9.06, 5.433, 19.528], [7.375, 6.696, 20.011], [5.611, 4.281, 23.272], [7.365, 8.38, 23.702], [5.616, 8.064, 21.881], [5.56, 5.322, 19.433], [0.36, 1.532, 20.091], [9.109, 5.54, 21.697], [2.143, 5.399, 19.488], [1.72, 1.415, 17.972], [9.119, 9.533, 23.274], [9.119, 8.062, 21.889], [3.849, 0.928, 20.002], [1.958, 6.7, 17.862], [7.53, 9.491, 19.592], [0.37, 8.377, 23.71], [3.815, 6.675, 19.982], [3.784, 3.383, 17.234], [9.034, 0.283, 16.284], [7.361, 1.696, 22.172], [5.618, 9.53, 23.273], [5.836, 1.39, 18.088], [1.813, 4.01, 17.809], [5.613, 0.288, 21.691], [7.357, 5.573, 23.65], [7.366, 6.947, 22.177], [3.862, 0.321, 23.646], [2.107, 2.808, 21.893], [9.114, 0.287, 21.686], [2.102, 5.536, 21.695], [9.266, 6.887, 18.006], [7.426, 9.59, 16.654], [2.337, 9.313, 18.118], [5.586, 6.592, 17.878], [0.36, 5.569, 23.655], [2.117, 9.53, 23.278], [5.242, 9.373, 18.115], [9.108, 2.815, 21.884], [9.164, 3.977, 17.872], [10.243, 5.207, 15.538], [7.255, 7.942, 18.1], [0.164, 1.269, 15.353], [4.353, 5.292, 13.962], [3.02, 6.772, 12.072], [9.631, 4.579, 10.51], [3.541, 4.591, 15.772], [7.354, 4.226, 19.626], [1.978, 0.195, 16.189], [2.043, 8.911, 14.448], [9.223, 1.371, 18.074], [5.74, 3.934, 17.687], [9.671, 1.541, 13.397], [7.426, 1.678, 16.179], [3.863, 7.791, 17.387], [8.717, 3.422, 13.772], [1.358, 8.188, 12.52]]}, "notes_on_the_results": {"known_limit": "Where our DFT code holds a lanthanide's 4f shell in the core, it uses pslibrary's PAW files with an added f projector. That projector was set by agreement with VASP, so a repeat in VASP isn't wholly independent. "}, "run_times": ["melt and quench of 2 cells with the learned potential PET-MAD, 64 runs (162 atoms): 2,013 to 7,165 s each on 4 vCPUs (AMD EPYC, Intel Xeon).", "r²SCAN relaxation in our DFT code, 127 runs (162 atoms): 134 to 1,082 s each on 16 vCPUs (AMD EPYC, Intel Xeon).", "HSE06 single point in our DFT code, 4 runs (162 atoms): 441 to 840 s each on 16 vCPUs (AMD EPYC, Intel Xeon)."]}